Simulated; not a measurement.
{"material": "amorphous SiO₂/largely crystalline HfO₂ with an oxide layer of Tl, at 10.9×10¹⁴ cations/cm²", "family": "thinner and thicker dipole layers between amorphous silica and largely crystalline hafnia", "design": {"dopant": "Tl", "codopant": null, "share": 50, "cations": 12}, "added_cations_1e14_per_cm2": {"Tl": 10.88}, "method": "Learned potentials made this structure. NEP89 quenched the two films, and PET-MAD relaxed them, and then, with every mass set to 25 u, melted the middle of the stack at 5000 K, held it at 3200 K for 4.5 ps, cooled it to 1400 K in 9 ps and then to 100 K, and relaxed it. r²SCAN at 500 eV (PAW, Γ point, dipole correction) then relaxed it for up to 12 steps, towards 0.12 eV/Å. Atoms tagged 0 stayed where the potentials put them, and those tagged 2 moved as one body. The undoped stacks' and crystalline oxides' values were calculated beforehand in the DFT code, with the same PAW files. A threshold shift is the vacuum step of a blank, which is the same stack with a layer of HfO₂, less this stack's. The blank's layer has as many cations as this one. What HSE06 adds to the blank is taken from a blank with eight. No cell was tested for whether bonds still join the silica to the hafnia.", "check_against_measurements": "At this dose the method failed its check. With La, Al and Y, mean shifts from the blank were 0.37 V off, where predicting no shift gives 0.29, though the three came out in the measured order. From the stack with no layer, which wasn't the check's zero, they were 0.20 V off. The measured values were interpolated or scaled from other doses, and the other elements and quantities are unchecked at this one. No measured shift was compared for Tl.", "limits": "There is no silicon channel, gate metal or fixed charge, and the layer was put at the interface by hand. The potentials have no explicit long-range electrostatics. PET-MAD's energies favour large dipoles more than r²SCAN's do, so it probably exaggerates differences between layers. The slab's free faces can set its gap. The melt's height is fixed by an assumed volume for each oxide, which the added thickness mostly repeats.", "note": "This is one small glass. Its step scatters from glass to glass by 0.6 to 1.2 V, depending on the layer, so only the mean of many is a prediction. A state's shares are as the DFT code divides it among the atoms, and another division would give other shares.", "zero_of_the_shifts": "The blank only adds HfO₂ to HfO₂, which should shift nothing, yet its vacuum step lies 0.41 ± 0.05 V from that of the stack with no layer, for an unknown cause. So the zero of these shifts is unsure by about that much, and those from the blank were mostly more negative than the measured ones.", "threshold_shift_of_all_cells_V": {"mean": -1.462, "standard_error": 0.076, "cells": 119, "mean_from_the_stack_with_no_layer": -1.042}, "r2SCAN": {"vacuum_step_hafnia_less_silica_eV": 0.575, "slab_gap_eV": 1.894, "highest_filled_state_shares": {"Si": 0.0, "O": 0.54, "Hf": 0.03, "Tl": 0.42}, "lowest_empty_state_shares": {"Si": 0.45, "O": 0.46, "Hf": 0.0, "Tl": 0.09}, "threshold_shift_V": -2.337, "largest_force_left_eV_per_angstrom": 0.115, "dopants": {"Tl": {"effective_coordination_number": 2.83, "oxygen_bond_angstrom": 2.55, "share_of_its_oxygens_on_Si": 0.45, "share_of_its_oxygens_on_Hf": 0.55}}, "Si_O_Si_bridges": 45, "oxygens_on_one_Si": 5, "O_O_bonds": 0}, "structure_from_the_learned_potentials": {"cell_angstrom": [10.5, 10.5, 30.0], "elements": "Si O O Si O O O O O O O O O O Si O O O O Si O Si O Si O O O Si O O Si O Si Si O O O O O Si O O Si Si Si Si Si O O O O O O Si Si O O O Si Si Si Si O O O O O O Si Si O O O O Hf O O Hf Hf O O Hf O O O O O Hf Hf O O Hf Hf O O Hf O O O O O Hf O O O Hf Hf Hf O O Hf O O O Hf O O O O O O O O Hf O Hf Hf Hf Hf O O O O O O O O Hf Hf Hf Hf O O O O Tl Tl Tl Tl O Tl Tl Tl Tl O Tl O O O Tl Tl Tl", "tags": "100111110011010010000000101011011001100100010100000110010011110011111001221221222221111112221121211121212221121212221122112211212111221212221111111111111111111111", "positions_angstrom": [[5.578, 5.282, 9.722], [6.033, 1.217, 6.121], [3.886, 8.082, 8.437], [3.305, 4.564, 11.601], [1.499, 1.201, 12.154], [0.112, 6.769, 11.542], [9.394, 0.588, 12.704], [4.139, 4.651, 10.212], [4.447, 2.524, 7.848], [1.002, 2.716, 5.084], [3.469, 3.028, 12.168], [7.498, 1.893, 13.916], [8.086, 0.843, 7.807], [1.466, 7.919, 9.577], [3.244, 1.565, 8.377], [6.092, 9.52, 7.653], [1.67, 4.701, 11.458], [9.304, 9.105, 7.856], [6.905, 5.936, 5.85], [1.547, 9.244, 5.688], [5.449, 5.414, 8.1], [9.769, 4.477, 8.317], [0.288, 3.91, 7.217], [2.596, 6.413, 5.811], [6.677, 10.466, 12.278], [10.462, 9.365, 5.409], [7.863, 2.165, 11.283], [6.982, 0.121, 6.823], [3.948, 5.738, 12.564], [5.932, 6.644, 10.462], [2.14, 1.703, 5.699], [9.33, 4.427, 11.431], [3.714, 7.381, 12.98], [4.805, 9.402, 8.624], [7.857, 9.764, 5.755], [8.982, 3.301, 9.108], [2.519, 7.79, 11.976], [8.753, 5.523, 7.627], [1.642, 5.239, 5.213], [2.95, 1.588, 11.552], [5.622, 3.816, 5.948], [9.032, 7.354, 5.792], [8.516, 5.862, 6.063], [7.86, 1.125, 12.562], [4.952, 2.414, 6.297], [0.434, 0.044, 12.728], [9.152, 8.893, 6.22], [4.192, 6.049, 5.792], [2.104, 0.169, 5.147], [2.278, 7.878, 5.106], [9.487, 4.816, 5.202], [2.837, 1.794, 9.924], [0.493, 9.366, 11.587], [5.515, 5.344, 6.464], [2.284, 7.912, 8.188], [5.376, 9.576, 10.127], [2.138, 6.531, 7.366], [2.01, 1.713, 7.335], [8.8, 10.306, 8.789], [1.161, 7.987, 11.175], [0.21, 5.236, 11.002], [8.216, 3.524, 10.542], [3.814, 0.082, 8.215], [1.738, 9.137, 7.292], [0.155, 5.293, 9.39], [8.699, 10.153, 10.285], [6.823, 4.274, 10.196], [4.063, 0.447, 11.938], [5.272, 9.848, 11.73], [0.465, 4.179, 5.626], [3.65, 2.209, 5.35], [4.949, 8.432, 12.503], [7.36, 10.13, 24.849], [2.112, 3.119, 24.867], [7.651, 8.358, 20.766], [2.112, 10.123, 24.855], [4.555, 6.616, 24.916], [2.24, 8.198, 20.811], [5.984, 3.119, 23.375], [9.799, 3.123, 24.913], [7.359, 3.126, 24.843], [0.739, 10.124, 23.383], [9.801, 6.626, 24.907], [3.458, 6.552, 21.01], [6.255, 10.127, 21.174], [8.932, 1.123, 19.146], [3.472, 3.157, 20.906], [4.952, 3.186, 19.463], [7.618, 4.892, 20.739], [2.112, 6.626, 24.865], [4.555, 3.114, 24.911], [0.741, 3.125, 23.392], [2.278, 4.863, 20.71], [3.698, 0.966, 19.607], [10.124, 4.874, 23.097], [5.169, 10.109, 19.247], [2.148, 8.371, 22.903], [0.998, 8.393, 19.255], [6.292, 1.461, 19.226], [4.73, 6.845, 17.516], [7.396, 8.373, 22.898], [10.153, 6.652, 19.242], [10.122, 8.375, 23.091], [0.908, 4.833, 19.198], [2.151, 4.876, 22.91], [8.654, 8.374, 24.48], [3.404, 1.366, 24.488], [7.617, 1.38, 20.78], [10.08, 6.712, 17.253], [7.398, 4.881, 22.894], [2.201, 1.549, 20.805], [4.555, 10.116, 24.913], [6.179, 4.88, 19.316], [9.801, 10.124, 24.906], [8.651, 1.374, 24.477], [7.395, 1.374, 22.891], [9.666, 3.036, 17.261], [6.243, 6.654, 21.241], [10.123, 1.377, 23.093], [4.868, 1.367, 23.092], [1.235, 10.129, 21.221], [6.346, 8.3, 19.208], [4.873, 4.87, 23.1], [3.404, 8.366, 24.489], [6.256, 3.096, 21.248], [4.921, 6.64, 19.534], [8.651, 4.874, 24.48], [10.199, 10.104, 19.709], [5.985, 10.12, 23.381], [0.953, 3.157, 21.238], [0.925, 1.415, 19.245], [4.627, 2.91, 17.512], [2.148, 1.379, 22.903], [4.871, 8.368, 23.098], [8.758, 6.636, 20.874], [7.361, 6.625, 24.859], [8.752, 3.114, 20.775], [0.742, 6.624, 23.388], [5.99, 6.62, 23.386], [3.407, 4.867, 24.493], [10.102, 3.164, 19.19], [5.035, 10.042, 17.287], [9.009, 8.535, 19.186], [0.943, 6.594, 21.185], [3.555, 7.43, 14.529], [5.299, 1.644, 14.854], [8.162, 5.049, 16.791], [2.863, 1.314, 17.114], [3.129, 8.422, 16.719], [8.866, 4.946, 19.065], [6.65, 6.161, 12.768], [0.007, 9.602, 16.317], [0.809, 6.178, 15.372], [6.605, 8.153, 16.662], [8.868, 10.122, 21.2], [3.497, 4.881, 16.731], [3.826, 8.636, 19.687], [3.67, 4.923, 19.168], [0.831, 10.102, 14.196], [7.639, 1.309, 17.114], [8.187, 7.485, 10.032], [10.038, 2.653, 14.895]]}, "structure_after_r2SCAN": {"cell_angstrom": [10.5, 10.5, 30.0], "elements": "Si O O Si O O O O O O O O O O Si O O O O Si O Si O Si O O O Si O O Si O Si Si O O O O O Si O O Si Si Si Si Si O O O O O O Si Si O O O Si Si Si Si O O O O O O Si Si O O O O Hf O O Hf Hf O O Hf O O O O O Hf Hf O O Hf Hf O O Hf O O O O O Hf O O O Hf Hf Hf O O Hf O O O Hf O O O O O O O O Hf O Hf Hf Hf Hf O O O O O O O O Hf Hf Hf Hf O O O O Tl Tl Tl Tl O Tl Tl Tl Tl O Tl O O O Tl Tl Tl", "tags": "100111110011010010000000101011011001100100010100000110010011110011111001221221222221111112221121211121212221121212221122112211212111221212221111111111111111111111", "positions_angstrom": [[5.521, 5.304, 9.734], [6.033, 1.217, 6.121], [3.886, 8.082, 8.437], [3.235, 4.594, 11.583], [1.427, 1.209, 12.123], [0.059, 6.822, 11.512], [9.327, 0.598, 12.631], [4.079, 4.654, 10.194], [4.447, 2.524, 7.848], [1.002, 2.716, 5.084], [3.383, 3.061, 12.15], [7.54, 2.125, 13.794], [8.086, 0.843, 7.807], [1.43, 7.873, 9.532], [3.244, 1.565, 8.377], [6.092, 9.52, 7.653], [1.607, 4.738, 11.448], [9.304, 9.105, 7.856], [6.905, 5.936, 5.85], [1.547, 9.244, 5.688], [5.449, 5.414, 8.1], [9.769, 4.477, 8.317], [0.288, 3.91, 7.217], [2.596, 6.413, 5.811], [6.604, 10.567, 12.3], [10.462, 9.365, 5.409], [7.834, 2.153, 11.163], [6.982, 0.121, 6.823], [3.849, 5.803, 12.518], [5.815, 6.675, 10.466], [2.14, 1.703, 5.699], [9.271, 4.47, 11.402], [3.643, 7.468, 12.904], [4.805, 9.402, 8.624], [7.857, 9.764, 5.755], [8.954, 3.319, 9.084], [2.454, 7.901, 11.906], [8.753, 5.523, 7.627], [1.642, 5.239, 5.213], [2.88, 1.614, 11.54], [5.622, 3.816, 5.948], [9.032, 7.354, 5.792], [8.516, 5.862, 6.063], [7.812, 1.209, 12.522], [4.952, 2.414, 6.297], [0.352, 0.01, 12.609], [9.152, 8.893, 6.22], [4.192, 6.049, 5.792], [2.104, 0.169, 5.147], [2.278, 7.878, 5.106], [9.487, 4.816, 5.202], [2.795, 1.817, 9.903], [0.407, 9.457, 11.335], [5.515, 5.344, 6.464], [2.284, 7.912, 8.188], [5.366, 9.616, 10.119], [2.138, 6.531, 7.366], [2.01, 1.713, 7.335], [8.715, 10.258, 8.807], [1.091, 8.044, 11.108], [0.156, 5.281, 10.991], [8.169, 3.553, 10.507], [3.814, 0.082, 8.215], [1.738, 9.137, 7.292], [0.145, 5.303, 9.379], [8.444, 10.036, 10.274], [6.78, 4.312, 10.181], [3.992, 0.477, 11.888], [5.232, 9.917, 11.723], [0.465, 4.179, 5.626], [3.65, 2.209, 5.35], [4.903, 8.492, 12.466], [7.186, 10.631, 24.453], [1.938, 3.62, 24.47], [7.461, 8.863, 20.374], [1.938, 10.624, 24.458], [4.382, 7.116, 24.519], [2.079, 8.709, 20.423], [5.81, 3.62, 22.979], [9.626, 3.623, 24.516], [7.186, 3.627, 24.446], [0.565, 10.625, 22.986], [9.627, 7.127, 24.51], [3.277, 7.059, 20.614], [6.08, 10.628, 20.758], [8.822, 1.66, 18.826], [3.304, 3.652, 20.532], [4.775, 3.658, 19.063], [7.425, 5.395, 20.348], [1.938, 7.127, 24.469], [4.382, 3.614, 24.514], [0.568, 3.626, 22.995], [2.112, 5.36, 20.326], [3.552, 1.487, 19.203], [9.951, 5.374, 22.701], [5.016, 10.618, 18.82], [1.974, 8.872, 22.507], [0.836, 8.897, 18.865], [6.149, 1.951, 18.814], [4.48, 7.334, 17.16], [7.222, 8.874, 22.502], [9.988, 7.155, 18.917], [9.949, 8.876, 22.695], [0.747, 5.341, 18.802], [1.977, 5.377, 22.514], [8.48, 8.875, 24.084], [3.23, 1.867, 24.092], [7.438, 1.888, 20.397], [9.942, 7.27, 16.869], [7.224, 5.382, 22.498], [2.058, 2.049, 20.42], [4.381, 10.617, 24.517], [6.018, 5.371, 18.892], [9.627, 10.625, 24.51], [8.477, 1.875, 24.081], [7.221, 1.875, 22.495], [9.503, 3.529, 16.892], [6.07, 7.154, 20.839], [9.95, 1.878, 22.697], [4.694, 1.868, 22.695], [1.07, 10.636, 20.825], [6.178, 8.799, 18.79], [4.7, 5.371, 22.704], [3.23, 8.866, 24.092], [6.078, 3.595, 20.841], [4.743, 7.138, 19.153], [8.478, 5.374, 24.084], [10.032, 10.601, 19.359], [5.812, 10.62, 22.984], [0.774, 3.643, 20.817], [0.804, 1.924, 18.826], [4.405, 3.395, 17.117], [1.974, 1.879, 22.507], [4.698, 8.868, 22.701], [8.582, 7.135, 20.49], [7.187, 7.126, 24.463], [8.571, 3.638, 20.4], [0.568, 7.125, 22.992], [5.816, 7.121, 22.989], [3.233, 5.368, 24.097], [9.941, 3.668, 18.852], [4.886, 10.525, 16.847], [8.849, 9.033, 18.825], [0.764, 7.099, 20.775], [3.462, 7.532, 14.449], [5.062, 1.909, 15.001], [7.925, 5.432, 16.486], [2.385, 1.861, 16.797], [2.842, 8.949, 16.363], [8.708, 5.456, 18.678], [6.509, 6.047, 13.013], [-0.43, 9.648, 16.094], [0.511, 6.339, 15.036], [6.277, 8.572, 16.199], [8.692, 10.617, 20.826], [3.202, 5.376, 16.421], [3.67, 9.173, 19.333], [3.511, 5.401, 18.812], [0.74, 9.824, 13.969], [7.668, 1.673, 16.732], [8.048, 7.439, 10.098], [9.934, 2.948, 14.546]]}, "run_times": ["melt and quench of 2 cells with the learned potential PET-MAD, 64 runs (162 atoms): 2,665 to 5,609 s each on 4 vCPUs (AMD EPYC, Intel Xeon).", "r²SCAN relaxation, 119 runs (162 atoms): 107 to 829 s each on 16 vCPUs (AMD EPYC, Intel Xeon).", "HSE06 single point, 4 runs (162 atoms): 426 to 900 s each on 16 vCPUs (AMD EPYC, Intel Xeon)."]}